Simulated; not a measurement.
{"formula": "Fe3Al", "space_group": "I4/mmm", "property": "magnetocrystalline anisotropy and orbital moments", "method": {"name": "r²SCAN with spin–orbit coupling, in the projected form, by second variation, summed by tetrahedra", "program": "dft", "known_error": "On 20 ferromagnetic metals in our tests, given their measured structures and orders, it had the measured easy direction for 16 and the anisotropy constant within a factor of two for 10, but another order can reverse its sign. r²SCAN has no unique form for spins that can tilt. On 60 random magnets with small cells, in the DFT code but with smearing, older PAW data and coarser k-meshes, the spin–orbit part in its multicollinear form, which we trust less, differed from the projected form's by a median of 21%, and had the other sign for 6. In the projected form, second variation came within 10% of self-consistent runs for 56 of the 58 of those that had both."}, "notes": ["The anisotropy field is 2K/M, the magnetic hardness is √(K/μ₀M²), and the bound on the energy product is for a coercivity as large as that field.", "The anisotropy is for 0 K, and includes the dipolar energy. We haven't tested the orbital moments against measurements.", "An element's sites are numbered as they come in the structure.", "The remaining notes are on the crystal's structure and ground state.", "r²SCAN puts the magnetic metals Cr, Fe and Co too low in energy beside many of their compounds, so one that has been made can seem unstable, most of all where that element is among its competing phases.", "r²SCAN can give a metal moments that are too large, or that the real one lacks, and can choose the wrong order."], "caution": "The crystal's structure or ground state is in some doubt; see the notes after the results.", "values": {"anisotropy_constant_MJ_per_m3": 2.02, "anisotropy_energy_meV_per_magnetic_atom": 0.2, "easy_axis": "c", "direction_is_clear_of_the_k_point_error": true, "anisotropy_field_T": 2.9, "magnetic_hardness_parameter": 0.9, "bound_on_the_energy_product_kJ_per_m3": 626, "spin_magnetisation_T": 1.77, "orbital_moments_μB": {"spins along c": {"Fe1": 0.052, "Fe2": 0.079, "Al": -0.001}, "spins along a": {"Fe1": 0.044, "Fe2": 0.059, "Al": -0.002}}}, "measured": ["Measured on Fe3Al (Fe3Al-type ordered, Fm-3m): magnetic anisotropy constant -0.019 MJ/m³ (80 K, K1, annealed, ordered).", "Measured on Fe3Al (D03, Fm-3m): magnetic anisotropy constant -0.019 MJ/m³ (80 K, ordered).", "Measured on Fe3Al (phase not stated): magnetic anisotropy constant 0.004 MJ/m³ (quenched, disordered, 13.9 wt% Al).", "Measured on Fe3Al (Fm-3m): saturation magnetisation 1.4 T.", "Measured on Fe3Al (phase not stated): saturation magnetisation 1.4 T (13 wt% Al)."], "structure": {"cell": {"a": 3.896, "c": 6.393}, "sites": [["Fe", "2a", 0, 0, 0], ["Fe", "4d", 0, 0.5, 0.25], ["Al", "2b", 0, 0, 0.5]], "relaxed_in": "r²SCAN", "starting_structure": "a calculated one from the Open Quantum Materials Database"}, "ground_state": {"method": "r²SCAN", "program": "dft", "energy_above_hull_meV_per_atom": 30, "magnetic_order": "ferromagnetic"}, "notes_on_the_results": {"notes": ["Spin–orbit coupling is added to the collinear state by second variation. In r²SCAN the spin moments within atomic spheres are Fe1 2.64, Fe2 2.63, Al −0.13 μB.", "The easy axis is c. Spins at right angles to it, along a, cost 0.204 meV per magnetic atom more, so K = 2.02 MJ/m³, to within about 0.04 from the k-points and how they are summed.", "In meV per magnetic atom, the energy along a less that along c is made of +0.205 from spin–orbit coupling in second variation with smearing, +0.000 from removing the smearing and +0.000 from the dipolar fields between the atoms (without a sample's shape). Half the change in each element's spin–orbit energy is Fe +0.203, Al +0.000. That splits what two elements cause together equally between them, and would add up to the first part if second order were exact.", "Orbital moments are means over a site's atoms, projected on orthogonalised (Löwdin) atomic orbitals, in second variation, and positive where parallel to the atom's spin.", "The dipolar part is summed over the spin density of the run without spin–orbit coupling. It leaves out each atom's field on itself, taking an atom to be all the points that lie nearest to it.", "In its projected form, r²SCAN sees the spin density only along the direction that is being tested, so a tilt of the spins away from that direction has no exchange field.", "The finest k-mesh has 6,912 points. The directions' energies are summed on it by tetrahedra, which have no smearing but converge more slowly with the k-mesh. The density, the spin and orbital moments and the elements' shares have a Gaussian smearing of 0.1 eV. The PAW data and the cutoff, of 561 eV, are the defaults of the DFT code.", "The remaining notes are on the crystal's structure and ground state.", "The crystal lies 30 meV per atom above another structure of this formula, one from our own calculations in space group R-3m."]}, "run_times": {"this_property": ["r²SCAN single point (4 atoms, 864 k-points, spin-polarised): 10 s on 4 vCPUs (Intel Xeon).", "NumPy and SciPy, dipolar sum over the spin density: 2 s on 4 vCPUs (Intel Xeon).", "r²SCAN single point with force-theorem magnetic anisotropy, continued from the converged state (4 atoms, 864 k-points, 6,912-point k-mesh for the non-self-consistent bands, spin-polarised): 69 s on 4 vCPUs (Intel Xeon).", "Together these used 5.4 vCPU-minutes."]}}